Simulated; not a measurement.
{"formula": "Mg3WN4", "space_group": "Pmn2_1", "property": "point defect", "of": {"defect": "W vacancy"}, "method": {"name": "r²SCAN supercell at one k-point, searched from several starting structures in PBEsol, corrected for its size, and set against HSE06's band edges", "program": "VASP 6.6.1, with our DFT code for the band edges and the permittivity, and pydefect 0.10.1 for the correction", "known_error": "This sort of defect wasn't checked systematically, but donors' levels deeper than 0.1 eV were 0.4 eV from measured ones on average, and anion vacancies' 0.6 eV; formation energies were 0.5 eV off for Schottky and Frenkel pairs, nearly all in halides, and a like calculation of neutral oxygen vacancies was 0.8 eV off."}, "notes": ["Charges from +4 to −6 were calculated, in a supercell of 64 atoms whose images lie 10.3 Å apart. There, at one mean-value k-point, away from Γ, VASP relaxed 82 defect structures with PBEsol, and then, with r²SCAN, the best at each charge that the defect held. A relaxation stops, often at its first step in the second functional, once it is predicted to gain under 4 meV more in the first or 8 meV in the second, and that gain is counted. One that runs out of steps may have up to 50 meV left. The size correction (after Kumagai and Oba) uses a static permittivity of 8.0 to 9.9 by axis.", "N₂ is taken as no richer than at 1000 K and 1 bar, and all else is at 0 K.", "The remaining notes are on the crystal's structure and ground state.", "The gap in r²SCAN is typically 20 to 30% too narrow, by our tests."], "caution": "Some of these results are doubtful; see the notes after them.", "structure": {"cell": {"a": 6.734, "b": 5.821, "c": 5.243}, "sites": [["Mg", "2a", 0, 0.1622, 0], ["Mg", "4b", 0.2477, 0.3312, 0.4994], ["W", "2a", 0, 0.8295, 0.4911], ["N", "2a", 0, 0.1361, 0.5978], ["N", "2a", 0, 0.8271, 0.1378], ["N", "4b", 0.2308, 0.6772, 0.5986]], "relaxed_in": "r²SCAN", "starting_structure": "a calculated one from the Open Quantum Materials Database"}, "values": {"host_band_gap_eV": 4.83, "stable_charges": [3, 2, 1, 0, -1, -2, -4, -5], "further_charges_may_be_stable": true, "transition_levels": [{"charges": "+3/+2", "above_valence_band_eV": 0.03, "below_conduction_band_eV": 4.79}, {"charges": "+2/+1", "above_valence_band_eV": 1.96, "below_conduction_band_eV": 2.86}, {"charges": "+1/0", "above_valence_band_eV": 2.73, "below_conduction_band_eV": 2.1}, {"charges": "0/-1", "above_valence_band_eV": 3.35, "below_conduction_band_eV": 1.48}, {"charges": "-1/-2", "above_valence_band_eV": 3.85, "below_conduction_band_eV": 0.98}, {"charges": "-2/-4", "above_valence_band_eV": 4.35, "below_conduction_band_eV": 0.48}, {"charges": "-4/-5", "above_valence_band_eV": 4.5, "below_conduction_band_eV": 0.33}], "formation_energy_with_fermi_level_at_valence_band_top_eV": {"+4": 2.83, "+3": 2.67, "+2": 2.7, "+1": 4.67, "0": 7.4, "-1": 10.75, "-2": 14.59, "-3": 19.2, "-4": 23.29, "-5": 27.79, "-6": 33.13}, "formation_energy_with_fermi_level_in_mid_gap_eV": 7.08, "growth_for_these_energies": {"favours_the_defect": "most", "chemical_potentials_from_elements_at_0_K_eV": {"W": -1.94}, "in_equilibrium_with": ["N₂ gas at 1000 K and 1 bar", "solid Mg₃N₂ from the Materials Project"]}, "opposite_growth": {"chemical_potentials_from_elements_at_0_K_eV": {"W": -0.3}, "in_equilibrium_with": ["solid Mg₃N₂ from the Materials Project", "solid MgWN₂ (structure by analogy)"], "adds_to_formation_energy_eV": 1.63}, "unpaired_electrons": {"+3": 1, "+2": 0, "+1": 1, "0": 0, "-1": 1, "-2": 0, "-4": 2, "-5": 1}, "capture_of_a_carrier": {"charge_before": 0, "captures": "hole", "zero_phonon_line_eV": 2.73, "relaxation_energy_eV": 0.61, "mean_phonon_energy_meV": 60, "huang_rhys_factor": 10.2, "classical_barrier_to_nonradiative_capture_eV": 1.85, "emission_peak_if_radiative_eV": 2.12, "emission_width_at_300_K_eV": 0.5}}, "ground_state": {"method": "r²SCAN", "program": "our DFT code", "energy_above_hull_meV_per_atom": 0, "magnetic_order": "none"}, "notes_on_the_results": {"notes": ["Aligned by the mean electrostatic potential, HSE06's valence-band top lies 0.54 eV below r²SCAN's, and its conduction-band bottom 0.21 eV above r²SCAN's, whose gap is 4.07 eV with the supercell's settings. These values leave out spin–orbit coupling, which narrows the ground state's gap by 0.06 eV. Unless it is said below, a deep level stays put while those edges move, so its depth changes by that edge's shift.", "The level (−2/−4) takes more than one electron at once (negative U), and there the charge −3 lies 0.26 eV higher.", "At a charge of −5, with one unpaired electron and 83% of the atoms' spin on one N, its 4 nearest N (at first 1.87 Å away) move by 0.2 to 0.8 Å outwards. At a charge of −4, with two unpaired electrons and 71% of the atoms' spin on two N, its 4 nearest N (at first 1.87 Å away) move about 0.3 Å outwards. At a charge of −2, one N atom nearby moves 2.1 Å, into the empty site, and then has 2 N at 1.36 Å. At a charge of −1, with one unpaired electron and 55% of the atoms' spin on three Mg and four N, one N atom nearby moves 2.0 Å, into the empty site, and then has 2 N at 1.34 Å. At a charge of 0, one N atom nearby moves 2.6 Å, into the empty site, and then has 3 N at 1.35 to 1.38 Å.", "At a charge of +4 it or the atoms near it can rearrange, but the best such structure that was found misses being stable by 0.17 eV where it comes nearest: one N atom nearby moves 1.8 Å, into the empty site, and then has 1 N at 1.20 Å, while one other N atom moves 1.8 Å, and 4 atoms have between them formed 2 N–N bonds of 1.20 Å.", "At a charge of 0 the defect can capture a hole from the valence-band top, which frees 2.73 eV. The atoms then move, by 1.7 amu^½ Å in mass-weighted distance, and give 0.61 eV to phonons, so the emission peaks at 2.12 eV. Of that relaxation, 0.21 eV is the correction for the cell's size, mostly for the ions' polarisation beyond it. The motion and its forces are only those within the cell. By the forces that set off that motion, the phonons' mean energy is 60 meV, and so the Huang–Rhys factor is 10. That makes the band 0.45 eV wide at half its height in the cold, and 0.50 eV at 300 K. The two states' parabolas cross 1.9 eV up, which is the classical barrier to capture without light. Any error in HSE06's gap passes into these energies. Stiff modes rule the phonons' mean energy, so the Huang–Rhys factor is a lower bound. In our tests in GaN, this method's emission peaks were 0.15 to 0.9 eV too low.", "At a charge of −4 or above, the vacancy's holes can bond the anions around it in many ways. So further starting structures brought those anions together, or moved one towards the empty site. The most promising new structures, if any, were also relaxed in r²SCAN, and count where it finds them clearly lower. A still lower one isn't ruled out. That near the valence-band top, and at so high a charge, (+3/+2) may not lie in the gap at all, given the error of the correction for the cell's size. At a charge of −5 the correction for the cell's size is 6.8 eV. It takes the charge as a point, and hasn't been tested here at so high a charge, so what rests on that state is less sure than usual.", "With the Fermi level at the conduction-band bottom, Mg on W's site and a distant vacancy of Mg together cost 5.7 eV less, so there this vacancy may turn into such a pair.", "The size correction reaches 9.5 eV, so the energy at a charge of +4, −3, −4, −5 and −6 is less sure. The level (+3/+2) lies inside r²SCAN's own valence band, and would leave the gap if it moved with that edge to HSE06's. By this method, the last electron at a charge of −4 and −5 is bound hardly more deeply, if at all, than one that traps itself in the perfect crystal, which gains 0.37 eV with its self-interaction avoided. So it may belong or pass to the host, and those charges may not be stable. Its structure at a charge of +3, +2 and +1 isn't described here, and may differ by bonds that are broken or made. Each charge's spin was chosen at a k-point that splits degenerate levels, and in PBEsol unless another came close there, so a higher one may be the true one. At a charge of 0 it has in effect become N on W's site beside a vacancy of N. No barrier to that change was calculated, so a plain vacancy may persist, with other levels. Only the nearest neighbours are listed, so longer bonds may be left out. HSE06 often makes so wide a gap too narrow, by a few tenths of an eV or, in the widest, by over 2 eV, so levels may lie further from one edge or both than is given, and one just inside the true gap may be missed. The edges' error also passes into the formation energies of charged states, and of those with a shallow or localised carrier."]}, "run_times": {"this_property": ["Our DFT code, r²SCAN single point (16 atoms, 48 k-points): 9 s on 4 vCPUs (Intel Xeon 6975P-C).", "Our DFT code, HSE06 single point with band energies (16 atoms, 36 k-points, bands at 8 k-points): 68 s on 16 vCPUs (AMD EPYC).", "Our DFT code, r²SCAN single point with band energies (16 atoms, 108 k-points, bands at 4 k-points): 16 s on 4 vCPUs (Intel Xeon 6975P-C).", "Our DFT code, r²SCAN DFPT Γ-point phonons, permittivity and Born charges with their ground state (16 atoms, 48 k-points, further k-points of its own for the field's response): 95 s on 4 vCPUs (Intel Xeon Platinum 8488C).", "pydefect, finite-size charge corrections, 94 runs: 2 to 4 s each on 4 vCPUs, summing to 3.5 min.", "Its runs, timed or not, include those on the perfect crystal, and any on an element, but not those behind its hull of competing phases."]}}